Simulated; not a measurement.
{"material": "amorphous Al₂TiO₅", "nominal_atomic_percent": {"Al": 25.0, "O": 62.5, "Ti": 12.5}, "how_its_cells_were_made": "The learned potential PET-MAD-S 1.6 cooled 6 melts of about 96 atoms (starting temperature 2900 to 3600 K) at 64 to 78 K/ps, with its pressure corrected to DFT's, to 45% of their starting temperature, and then to 300 K in a few ps. VASP, in r²SCAN+rVV10 without spin, then relaxed each glass's atoms and volume at 0 K. Springs kept the hot anions from pairing. So fast a quench leaves more disorder than a real glass has, and the composition may really crystallise or unmix.", "cells": 4, "density": {"method": "The volume that VASP's r²SCAN+rVV10 gave after the learned potential's quench.", "known_error": "It was 4% from the measured density (root mean square) in 45 oxide glasses and dense films.", "g_per_cm3": 3.47}, "thermal_conductivity": {"method": "Calculated by the harmonic theory of Allen and Feldman, in r²SCAN+rVV10 without spin, by our plane-wave PAW DFT code. That relaxed each cell's atoms again at its volume, to 0.003 eV/Å, and found its force constants by perturbation theory, at 500 eV and Γ. They were interpolated to 4×4×4 wavevectors, with the long-ranged forces of the Born charges. A mode's diffusivity sums its couplings to the others by the heat flux, and we gave that sum's delta function a Gaussian's standard deviation of 1.5 meV, which is four spacings of the lower half of the modes. The modes have Bose–Einstein statistics, and the structure is frozen at every temperature. Anharmonicity, the long free paths of sound waves, any electrons' heat and a film's interfaces are left out.", "known_error": "It usually reads low, and it failed its check on films. For about 55 bulk oxide glasses at room temperature, it gave a median 0.8 of the measured value, and 0.65 to 1.1 for eight in ten. About a quarter of those were measured as diffusivities, which we multiplied by our own heat capacities. For 19 oxide and nitride films the median was 0.8 too, but that range was 0.5 to 1.6, and it predicted the changes between one laboratory's films no better than assuming none. In–Zn and In–Ga–Zn oxides read 0.45 to 0.75, and no oxide of Hf or Zr could be checked. Other temperatures are nearly unchecked, and the cold values can be much lower still, as Si₃N₄'s was at 100 K.", "numerical_tests": "In tests on three to fourteen oxide cells each, other k-points, a higher cutoff or HSE06 moved the value at 300 K by under 2%. Twice the atoms moved Al₂O₃'s by 2%, and SiO₂'s by −1 ± 8%. VASP's force constants, with our own sum, agreed within 3% in two cells.", "cautions": ["Some of these results are doubtful; see the notes after them."], "at_300_k_w_per_m_k": 1.39, "its_standard_error_over_the_cells": 0.01, "by_cell_at_300_k_w_per_m_k": {"1": 1.4, "2": 1.4, "3": 1.39, "4": 1.35}, "thermal_diffusivity_at_300_k_mm2_per_s": 0.543, "by_temperature_w_per_m_k": {"100 K": 0.539, "150 K": 0.847, "200 K": 1.08, "250 K": 1.26, "300 K": 1.39, "400 K": 1.55, "500 K": 1.65, "600 K": 1.7}, "notes_on_the_results": {"cautions": ["In cell 1, the Bragg reflections are near or over our limit for a glass, so there may be some crystalline order."]}}, "minimum_thermal_conductivity": {"method": "Cahill and Pohl's formula, for comparison, with the speeds of sound from Voigt's averages of VASP's r²SCAN+rVV10 elastic constants. For those a learned potential proposed how the ions follow a strain.", "known_error": "For about 75 oxides and nitrides, the value at 300 K was a median 1.0 times the measured one, and 0.7 to 1.6 for eight in ten. Such cells' Young's moduli average about a fifth under the measured ones, so the speeds are probably a tenth low.", "longitudinal_and_transverse_speeds_km_per_s": [7.43, 3.91], "at_300_k_w_per_m_k": 1.3, "at_high_temperature_w_per_m_k": 1.7}, "thermodynamics": {"method": "Our harmonic sums over the same r²SCAN+rVV10 modes of our DFT code, at constant volume.", "known_error": "They weren't checked against measurements. They leave out anharmonicity, expansion, the glass transition and the configurational entropy.", "heat_capacity_j_per_g_k": {"100 K": 0.224, "150 K": 0.389, "200 K": 0.532, "250 K": 0.647, "300 K": 0.737, "400 K": 0.857, "500 K": 0.929, "600 K": 0.975}, "vibrational_entropy_at_300_k_j_per_k_and_mole_of_atoms": 14.3, "zero_point_energy_mev_per_atom": 85.5}, "vibrations": {"method": "Our sums over the same harmonic r²SCAN+rVV10 modes and Allen–Feldman diffusivities of our DFT code, with the cells pooled. A participation ratio is 1 where all atoms share a mode's energy equally.", "known_error": "They weren't checked against measurements. In four cells of various glasses, VASP's wavenumbers agreed within about 5 cm⁻¹ (root mean square). So small a cell describes the lowest band poorly, and overstates a localised mode's participation ratio.", "columns": ["per cent of the modes", "their mean diffusivity in mm²/s", "per cent of the conductivity at 300 K", "their mean participation ratio at Γ", "per cent of the infrared intensity at Γ, by the Born charges of every cell"], "by_wavenumber_per_cm": {"0 to 100": [2.9, 1.142, 9.0, 0.3, 0.6], "100 to 200": [11.7, 0.691, 21.2, 0.44, 2.7], "200 to 300": [15.8, 0.609, 23.4, 0.48, 7.6], "300 to 400": [15.1, 0.539, 17.8, 0.49, 13.1], "400 to 500": [13.3, 0.47, 11.9, 0.47, 15.8], "500 to 600": [12.4, 0.398, 7.8, 0.43, 22.1], "600 to 700": [10.6, 0.331, 4.6, 0.39, 17.3], "700 to 800": [7.2, 0.301, 2.3, 0.29, 9.1], "800 to 900": [7.3, 0.266, 1.6, 0.22, 8.3], "900 to 1000": [3.4, 0.223, 0.5, 0.12, 3.0], "1000 to 1100": [0.3, 0.043, 0.0, 0.02, 0.4]}}, "dielectric_response": {"method": "Perturbation theory in r²SCAN+rVV10 by our DFT code, on a shifted 2×2×2 mesh, with the ions' part from the harmonic modes at Γ. One soft mode can dominate that part in a cell, so these are medians over every cell.", "known_error": "These weren't themselves checked against measurements. In 356 oxide cells both constants were a median 2% above those of a method in VASP, whose static constant erred by about 25% against measured oxides. That one was 1.6 to 1.8 times too high for five of nine films with much La or Zr, and only 0.4 to 0.6 of the four highest measured constants, those of Nb₂O₅, SrTa₂O₆, LaLuO₃ and a bismuth borate.", "electronic_dielectric_constant": 3.7, "static_dielectric_constant": 14.6, "mean_born_charges_e": {"Al": 3.03, "O": -2.08, "Ti": 4.37}}, "notes_on_the_results": {"remarks": ["2 melts gave no relaxation. The relaxation stalled."]}, "run_times": ["r²SCAN+rVV10 relaxation, perturbation theory with a field and Allen–Feldman sums in our DFT code, 4 runs (96 atoms): 333 to 373 s each on 16 vCPUs (AMD EPYC)."]}